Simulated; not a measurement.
{"formula": "Ba2Ru2Ga5", "space_group": "P4/mmm", "property": "relaxed structure and formation energy", "method": {"name": "r²SCAN", "program": "dft", "known_error": "On alloys and other crystals with few anions or none in our tests, it missed measured formation enthalpies by 0.05 eV per atom and volumes by 1.5% on average. Its competing phases and elements may have used any of our builds. Put on one zero, their energies agreed within 0.13 meV per atom in nine of ten, but about one magnetic run in fifty ended in another state."}, "notes": ["A learned potential took the relaxation's first steps, and DFT finished it. No distortion of lower symmetry was looked for, except any that an order of spins or orbitals brings, so the crystal may be unstable against one.", "The hull is built from a list of measured and predicted phases of these elements, in the same method. Most of those were relaxed by a learned potential and then loosely by DFT, which in a few left the potential's cell as it was.", "In our tests the cohesive energies of 22 transition metals missed by 0.4 eV per atom on average, and a compound carries its elements' errors in proportion.", "The states at the Fermi level are averaged over about 0.1 eV.", "A label such as Ba1 counts that element's sites, in the structure's order.", "The formation energy is relative to bcc Ba, hcp Ru and α-Ga.", "Our list of phases has no other structure of this formula, so none was compared."], "structure": {"cell": {"a": 4.755, "c": 10.395}, "sites": [["Ba", "1a", 0, 0, 0], ["Ba", "1b", 0, 0, 0.5], ["Ru", "2h", 0.5, 0.5, 0.2249], ["Ga", "1c", 0.5, 0.5, 0], ["Ga", "4i", 0, 0.5, 0.2505]], "relaxed_in": "r²SCAN", "before_relaxation": {"source": "a calculated one from the Alexandria database", "space_group": "P4/mmm", "cell": {"a": 4.811, "c": 10.374}, "sites": [["Ba", "1a", 0, 0, 0], ["Ba", "1b", 0, 0, 0.5], ["Ru", "2h", 0.5, 0.5, 0.2279], ["Ga", "1c", 0.5, 0.5, 0], ["Ga", "4i", 0, 0.5, 0.2509]]}}, "values": {"formation_energy_eV_per_atom": -0.444, "energy_above_hull_meV_per_atom": 52, "cohesive_energy_eV_per_atom": 3.87, "band_gap_eV": 0.0, "states_at_fermi_level_per_eV_per_atom": 0.25, "unenhanced_sommerfeld_coefficient_mJ_per_K2_per_mol_of_atoms": 0.59, "density_g_per_cm3": 5.83, "volume_Å3_per_atom": 26.12, "magnetic_order": "none", "dimensions_of_bonding": 3, "is_polar": false, "nearest_neighbours_Å": {"Ru–Ga": 2.34, "Ba–Ga": 3.36}, "neighbours": {"Ba1": "12 Ga (4 at 3.36 and 8 at 3.53 Å) [cuboctahedron]", "Ba2": "8 Ga at 3.52 Å", "Ru": "5 Ga (1 at 2.34 and 4 at 2.39 Å) [square pyramid]", "Ga1": "2 Ru at 2.34 Å (180° apart) and 4 Ba at 3.36 Å", "Ga2": "2 Ru at 2.39 Å (167° apart), 6 Ga (4 at 3.36 and 2 at 3.53 Å) and 4 Ba (2 at 3.52 and 2 at 3.53 Å)"}, "lowest_mixture_of_other_formulas": [{"formula": "BaRuGa3", "space_group": "Pm-3m", "share_of_atoms": 0.85, "formation_energy_eV_per_atom": -0.529, "structure_is_from": "Alexandria"}, {"formula": "Ba8Ga7", "space_group": "P2_13", "share_of_atoms": 0.098, "formation_energy_eV_per_atom": -0.468, "structure_is_from": "the Materials Project"}, {"formula": "Ru", "share_of_atoms": 0.052}], "energy_above_that_mixture_meV_per_atom": 52}, "notes_on_the_results": {"notes": ["No moments survive from a start with parallel spins."]}, "run_times": {"relaxation_and_ground_state": ["The learned potential PET-MAD, first guess at the structure, which DFT may not use (9 atoms): 18 s on 4 vCPUs (Intel Xeon).", "r²SCAN single point, 4 runs (9 atoms): from 9 s (144 k-points, light settings) to 21 s (384 k-points) on 4 vCPUs (Intel Xeon), summing to 60 s.", "r²SCAN relaxation (9 atoms, 192 k-points, 5 steps): 8 s on 16 vCPUs (AMD EPYC).", "r²SCAN single point with band energies (9 atoms, 192 k-points, bands at 121 k-points): 9 s on 16 vCPUs (AMD EPYC).", "Together these used 9.7 vCPU-minutes."]}}